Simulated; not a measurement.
{"formula": "Am2O3", "space_group": "P-3m1", "property": "effective masses", "method": {"name": "r²SCAN without spin–orbit coupling or phonons, as the bare bands' conductivity masses, averaged over each edge's carriers at 300 K", "program": "The DFT code and BoltzTraP2 26.3.1", "known_error": "Our tests don't cover masses that fail their checks, or that are from a gap under 0.1 eV."}, "notes": ["Carrier masses, by BoltzTraP2 on the DFT code's bands in r²SCAN without spin–orbit coupling, whose gap is 0.05 eV. They are averaged over the carriers in all of a band edge's valleys at 300 K, with one relaxation time. The figures in these notes are only a guide, and aren't given as values.", "Values are capped at 50 mₑ. A heavier mass is only rough, and the interpolation's noise can make it far too light.", "In reality an actinide's 5f bands are much changed by spin–orbit coupling and by correlation, which are left out, so the figures for any edge that is made of them are only a rough guide.", "The remaining notes are on the crystal's structure and ground state.", "Nearly all the compounds of Am from which the hull is built are copies of like elements' compounds, so a missing competing phase is likelier than usual.", "A partly filled 5f shell has several states in r²SCAN, and a calculation can end in one that is up to 0.1 eV per atom above the lowest, with another gap and another ranking of the magnetic orders. In our tests against measurement, r²SCAN bound trivalent americium too weakly, by about 0.8 eV for each Am atom, and tetravalent by 0.4. So it can make americium divalent where it really isn't.", "The ground state's moments on americium are the spins alone, without the orbital moments that spin–orbit coupling brings. In trivalent americium, the usual kind, the orbital moment cancels the spin, so americium may really have no moment.", "r²SCAN puts the filled 5f levels of americium too high and the empty ones too low, so the real gap may be much wider than r²SCAN's, as it was by 1.5 to 2 eV in our tests of three dioxides.", "r²SCAN can choose the wrong magnetic order, or give one to a crystal that really has none."], "caution": "Some of these results are doubtful; see the notes after them.", "values": {"electron_mass_mₑ": null, "hole_mass_mₑ": null}, "structure": {"cell": {"a": 3.828, "c": 5.821}, "sites": [["Am", "2d", "1/3", "2/3", 0.2408], ["O", "1a", 0, 0, 0], ["O", "2d", "1/3", "2/3", 0.6487]], "relaxed_in": "r²SCAN", "starting_structure": "a guess, made by putting other elements into another crystal's structure, with its cell estimated from like compounds, by learned potentials and a fit to DFT's volumes"}, "ground_state": {"method": "r²SCAN", "program": "dft", "energy_above_hull_meV_per_atom": 26, "magnetic_order": "antiferromagnetic"}, "notes_on_the_results": {"notes": ["Electrons: 9.27 mₑ in the ab plane and 420 along c, with a harmonic mean of 13.8. Their density-of-states mass, with all bands and valleys, is 13.6 mₑ. At the edge's own wavevector, the next band of its spin lies 0.57 eV higher. Among the states within 0.1 eV of the edge, that vertical distance falls to about 0.41 eV.", "Holes: 1.60 mₑ in the ab plane and 10000 along c, with a harmonic mean of 2.40. Their density-of-states mass, with all bands and valleys, is 4.94 mₑ. Two bands of one spin meet at the edge, to within 5 meV.", "The magnetic cell is twice as large as the crystal's primitive cell. That folds the bands, so the next band can be the same one, brought from another wavevector.", "With a gap under 0.1 eV the masses are unsure, since a slight error in the levels could close it, or change a light mass greatly.", "The remaining notes are on the crystal's structure and ground state.", "The crystal's relaxation began in space group C2/m with 15 atoms in the primitive cell, and ended within 0.03 Å of the higher symmetry of space group P-3m1.", "The crystal lies 26 meV per atom above another structure of this formula, a measured one (COD 4124688) in space group Ia-3."]}, "run_times": {"this_property": ["r²SCAN single point with band energies, 5 runs (10 atoms, 648 k-points, spin-polarised): from 46 s (bands at 320 k-points) to 86 s (bands at 284 k-points) on 16 vCPUs (Intel Xeon), summing to 5.5 min.", "BoltzTraP2, band interpolation and Boltzmann transport (10 atoms, 8 bands, 508 irreducible k-points): 9 s on 4 vCPUs (AMD EPYC).", "Together these used 88 vCPU-minutes."]}}